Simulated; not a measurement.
{"formula": "Zn3BeS4", "space_group": "R3m", "property": "Seebeck coefficient against doping and temperature", "of": {"carriers": "holes"}, "method": {"name": "Boltzmann equation at a constant relaxation time, on r²SCAN's bands with spin–orbit coupling", "program": "The DFT code and BoltzTraP2 26.3.1", "known_error": "In our only tests with gaps over 1 eV in r²SCAN, on three oxides and TiCoSb, whose gaps reach 2.2 eV, it fell short of all 14 measured coefficients, typically by a third."}, "notes": ["BoltzTraP2 interpolated the bands from 134 k-points that symmetry leaves distinct, and misses further points near the edges by about 2 meV.", "Each mass is that of one parabolic band with as many holes and the same conductivity or Seebeck coefficient.", "The values without an axis are for grains of all orientations side by side.", "While one sign of carrier conducts, the coefficient depends on how the relaxation time changes with energy, and not on its length. The second set of values has scattering in proportion to the density of states, which in doped crystals missed measurements by more, nearly always falling short, and sometimes had the wrong sign.", "Doping only moves the Fermi level in the static crystal's bands, which is crude at 10²¹ per cm³. Phonon drag and polarons are left out, and whether the crystal can be so doped or so heated isn't calculated.", "The remaining notes are on the crystal's structure and ground state.", "The gap in r²SCAN is typically 20 to 30% too narrow, by our tests."], "caution": "Some of these results are doubtful; see the notes after them.", "structure": {"cell": {"a": 3.722, "c": 36.596}, "sites": [["Zn", "3a", 0, 0, 0], ["Zn", "3a", 0, 0, 0.247], ["Zn", "3a", 0, 0, 0.494], ["Be", "3a", 0, 0, 0.7466], ["S", "3a", 0, 0, 0.1837], ["S", "3a", 0, 0, 0.4303], ["S", "3a", 0, 0, 0.6895], ["S", "3a", 0, 0, 0.9367]], "relaxed_in": "r²SCAN", "starting_structure": "a calculated one from the Materials Project"}, "values": {"net_doping_per_cm3": [1e+18, 1e+19, 1e+20, 1e+21], "seebeck_coefficient_microvolt_per_K": {"300 K": [544, 349, 168, 48], "600 K": [638, 441, 248, 97], "900 K": [698, 500, 306, 140]}, "seebeck_coefficient_with_scattering_by_density_of_states_microvolt_per_K": {"300 K": [449, 260, 113, 23], "600 K": [572, 376, 192, 54], "900 K": [634, 436, 244, 84]}, "seebeck_coefficient_by_axis_microvolt_per_K": {"a": {"300 K": [547, 352, 171, 43], "600 K": [638, 440, 247, 91], "900 K": [695, 497, 302, 134]}, "c": {"300 K": [519, 323, 140, 99], "600 K": [640, 443, 258, 144], "900 K": [730, 533, 342, 178]}}, "conductivity_over_relaxation_time_1e18_per_ohm_m_s": {"300 K": [0.031, 0.31, 3.0, 22], "600 K": [0.027, 0.27, 2.6, 22], "900 K": [0.025, 0.24, 2.4, 22]}, "conductivity_over_relaxation_time_by_axis_1e18_per_ohm_m_s": {"a": {"300 K": [0.042, 0.42, 4.0, 30], "600 K": [0.037, 0.37, 3.6, 29], "900 K": [0.033, 0.33, 3.2, 28]}, "c": {"300 K": [0.0099, 0.098, 0.84, 6.2], "600 K": [0.0074, 0.074, 0.7, 7.4], "900 K": [0.0073, 0.073, 0.73, 8.1]}}, "fermi_level_below_the_valence_band_top_eV": {"300 K": [-0.09, -0.03, 0.05, 0.22], "600 K": [-0.25, -0.13, 0.0, 0.21], "900 K": [-0.43, -0.25, -0.06, 0.18]}, "conductivity_mass_in_electron_masses": {"300 K": [0.9, 0.9, 0.95, 1.3], "600 K": [1.0, 1.0, 1.1, 1.3], "900 K": [1.1, 1.2, 1.2, 1.3]}, "seebeck_mass_in_electron_masses": {"300 K": [1.5, 1.5, 1.6, 1.6], "600 K": [1.5, 1.5, 1.5, 1.7], "900 K": [1.6, 1.6, 1.6, 1.8]}, "highest_power_factor_over_relaxation_time_1e10_W_per_m_K2_s": {"300 K": 8.4, "600 K": 21, "900 K": 42}, "doping_at_that_power_factor_per_cm3": {"300 K": 1e+20, "600 K": 1e+21, "900 K": 1e+21}, "seebeck_coefficient_at_that_power_factor_microvolt_per_K": {"300 K": 151, "600 K": 97, "900 K": 140}, "with_a_coefficient_of_at_least_100_microvolt_per_K": {"highest_power_factor_over_relaxation_time_1e10_W_per_m_K2_s": {"600 K": 20}, "doping_at_that_power_factor_per_cm3": {"600 K": 9e+20}, "seebeck_coefficient_at_that_power_factor_microvolt_per_K": {"600 K": 100}}, "gap_of_these_bands_eV": 3.15}, "ground_state": {"method": "r²SCAN", "program": "dft", "energy_above_hull_meV_per_atom": 37, "magnetic_order": "none"}, "notes_on_the_results": {"notes": ["The bands have a gap of 3.15 eV, against a gap of 3.17 eV without spin–orbit coupling.", "Within 0.3 eV of their top, the valence bands have maxima at Γ (one valley), at Γ (one valley, 0.04 eV lower) and at the zone-boundary point k = (0, 0, 1.5) (one valley, 0.27 eV lower). Here k is in the reciprocal axes of the conventional cell. Valleys with a barrier of under 15 meV between them count as one.", "The highest power factor is sought among the dopings of 10¹⁷ to 10²¹ per cm³ that give the coefficient the carriers' own sign, and leave the Fermi level within 0.5 eV of the gap. At 600 and 900 K it is still rising at one of those limits. At 600 K its coefficient is under 100 μV/K in size, so the carriers' own conduction of heat would leave a poor thermoelectric."]}, "run_times": {"this_property": ["r²SCAN+SOC single point with band energies, 3 runs (8 atoms, 100 k-points): from 7 s (bands at 30 k-points) to 14 s (bands at 87 k-points) on 16 vCPUs (AMD EPYC), summing to 31 s.", "BoltzTraP2, band interpolation and Boltzmann transport (8 atoms, 20 bands, 134 irreducible k-points): 7 s on 4 vCPUs (AMD EPYC).", "BoltzTraP2, band interpolation and search for valleys (8 atoms, 20 bands, 134 irreducible k-points): 5 s on 4 vCPUs (AMD EPYC).", "Together these used 9.1 vCPU-minutes."]}}